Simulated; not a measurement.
{"formula": "CaSc2Ni9", "space_group": "R-3m", "property": "magnetic ground state among collinear orders", "method": {"name": "r²SCAN", "program": "dft", "known_error": "On metals of V to Ni other than oxides and halides in our tests, it told rightly whether a magnet has a net moment or is an antiferromagnet in 82 of 96, made strong magnets' net moments 14% too large on average, and gave moments to 13 of 22 that have no magnetic order. Its competing phases and elements may have used any of our builds. Put on one zero, their energies agreed within 0.13 meV per atom in nine of ten, but about one magnetic run in fifty ended in another state."}, "notes": ["The moments are spins alone, and a site's is that within a sphere whose radius is about 0.4 of its atom's shortest bond.", "A label such as Ni1 counts that element's sites, in the structure's order.", "Moments that are too large can reverse the polarisation's sign, as they do in iron.", "In our tests r²SCAN made most magnetic metals' net moments too large, a few by over half. A weak moment can be several times too large, and even a large one may not be real."], "caution": "Some of these results are doubtful; see the notes after them.", "structure": {"cell": {"a": 4.847, "c": 23.497}, "sites": [["Ca", "3a", 0, 0, 0], ["Sc", "6c", 0, 0, 0.1403], ["Ni", "3b", 0, 0, 0.5], ["Ni", "6c", 0, 0, 0.3332], ["Ni", "18h", 0.165, 0.835, 0.249]], "relaxed_in": "r²SCAN", "starting_structure": "a calculated one from the Open Quantum Materials Database"}, "values": {"magnetic_order": "ferromagnetic", "kind_of_order_is_decided_in_this_method": true, "net_moment_μB_per_formula_unit": 2.41, "magnetisation_T": 0.18, "site_moments_μB": {"Ca": -0.03, "Sc": -0.1, "Ni1": 0.24, "Ni2": 0.44, "Ni3": 0.34}, "spin_polarisation_at_fermi_level_percent": -40, "list_of_orders": [{"order": "parallel spins", "energy_meV_per_magnetic_atom": 0}, {"order": "spins opposed in all of the Ni3–Ni3 pairs at 3.97 Å (0.2 μB on only 7/9 of the Ni)", "energy_meV_per_magnetic_atom": 10.5}, {"order": "no moments", "energy_meV_per_magnetic_atom": 15.2}]}, "ground_state": {"method": "r²SCAN", "program": "dft", "energy_above_hull_meV_per_atom": 0}, "notes_on_the_results": {"notes": ["By their coarse meshes of k-points, the list's energies can be several meV off.", "The polarisation is averaged over about 0.1 eV, and is negative since it favours the minority spin.", "DFT often gives a metal weak moments that the real one lacks, so this one's may not be real.", "This is the lowest state found from 13 collinear starts. The list's distances and energies, per Ni, are from rougher runs with fewer k-points, on the structure relaxed from parallel spins. With the two compared states relaxed and with the full k-points, the best other state lies 10.1 meV per Ni higher."]}}